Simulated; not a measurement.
{"material": "anatase TiO₂ with 1 Be for Ti and 2 F for O in 16 formula units, in the lowest arrangement found, stress-free", "wanted": "its permittivity, soft modes and gap, as a capacitor's dielectric", "series": ["anatase TiO₂ with 1 Be for Ti in 16 formula units, made neutral, in the lowest arrangement found, stress-free: what makes it neutral changes", "anatase TiO₂ with 1 M for Ti and 2 F for O in 16 formula units, in the lowest arrangement found, stress-free: M changes", "anatase TiO₂ with n times 1 Be for Ti and 2 F for O, in the lowest arrangement found, stress-free: the share changes"], "method": "Plane-wave PAW DFT in VASP 6.6.1 (a patched build, r10), at 0 K and without spin, in a neutral periodic cell, Ti₁₅BeO₃₀F₂. It has a cutoff of 600 eV, mostly the GW potentials, a correction for Pulay stress, and 4 k-points, moved a quarter of a step off Γ. The learned potential PET-MAD relaxed all 104 distinct arrangements of the added and missing atoms. It then searched for distortions from 222 shaken starts, and PBEsol relaxed its lowest 5 minima and went on from the lowest. The arrangements had two searches, of which the second and longer favoured symmetric ones, and replaced the first only if PBEsol put it 3 meV per formula unit lower. Each functional relaxed the atoms and the lattice itself, and went on downhill wherever a vibration at Γ was unstable, alone or with a strain, whose stiffness was taken from the learned potential. So only distortions with this cell's period were tried. Force constants are by central differences: along all 141 directions in PBEsol, and along the soft and polar ones (23 in r²SCAN+rVV10 and 34 in the LDA) in the others, with PBEsol's between the rest. Optical permittivities and Born charges are by perturbation theory, which VASP doesn't have for meta-GGAs. So each permittivity that is labelled r²SCAN+rVV10 has that functional's structure and forces, but PBEsol's optical part and Born charges on that structure. For fields of 1 MV/cm, the atoms are relaxed at fixed strain under the field's forces on their zero-field Born charges, with the symmetry that the field leaves. Gaps are on a finer mesh through Γ. A hybrid's is for the r²SCAN+rVV10 structure, as PBEsol's gap there plus the hybrid's change from it on a coarse mesh. The dielectric-dependent hybrid is PBE0 with its share of exact exchange set to 1 over PBEsol's mean optical permittivity there.", "definitions": "Permittivities are relative and at fixed strain, for one domain with classical ions at 0 K, and have no part from moving walls, hopping defects or carriers. a, b and c are the conventional axes of the ideal anatase structure, as this cell deforms them. Where it shears them, values along a, b and c are along the three perpendicular directions that lie nearest to them. A mean is a third of the trace. A numerical range is for every force constant being 0.1 eV/Å² stiffer or softer, and a permittivity is given as over a value where a direction that carries a dipole is too flat to resolve. The permittivity between two fields is the change in electric displacement over the change in field, each applied to the relaxed cell. An axis's soft mode is the lowest transverse vibration that gives at least a tenth of the ions' permittivity along it, or else the one that gives most. Where several give about a tenth, a slight change in the forces can change which that is. A negative frequency is an imaginary one. A polar distortion is one that allows a polarisation which the ions on their ideal sites wouldn't, and may be only a dopant's off-centring. Shifts are from the nearest ideal sites, less the anions' mean shift. Their polarisation has no part from the electrons, and includes that of the atoms that move around a dopant or vacancy, which isn't ferroelectricity. Space groups hold within 0.012 Å, and coordinations are Hoppe's effective ones. A cell's framework is the bonds of the cations on Ti's sites, up to 1.3 times each one's mean length. The cell counts as its phase while it keeps most of the ideal framework's bonds, gains few others, and keeps roughly its shape, so it may be tilted, distorted, or rebuilt around a dopant.", "known_errors": ["Against measurements, where the first method is judged by marks that were set beforehand. In these checks alone, a cell with any polar distortion counts as having a 1/ε of 0, since none of the measured crystals is ferroelectric.", "1/ε of rutile, anatase, SnO₂ and GeO₂ at room temperature, in r²SCAN+rVV10, PBEsol and the LDA: 7 values are off by a mean 27%, 31% and 21%, or with signs −23%, −31% and −19% (mark 20%). That misses.", "1/ε of rutile, titanates and BaZrO₃ under 50 K, in r²SCAN+rVV10, PBEsol and the LDA: 6 values are off by a mean 32%, 49% and 31%, or with signs −27%, −49% and −2.7% (mark 20%). That misses.", "1/ε between undoped oxides or their axes, in r²SCAN+rVV10, PBEsol and the LDA: 20 changes are off by 23%, 24% and 26% of their mean size (mark 50%); the sign is right in 20, 20 and 20 of 20 (mark 80%). That passes. Scored again afterwards, with each polar cell's own permittivity: 20 changes are off by 24%, 26% and 26% of their mean size; the sign is right in 20, 19 and 20 of 20.", "1/ε with doping or alloying, in rutile, perovskites and MgO, where Al in rutile has only a sign, in r²SCAN+rVV10, PBEsol and the LDA: 7 changes are off by 132%, 122% and 136% of their mean size (mark 50%); the sign is right in 8, 5 and 7 of 10 (mark 80%). That misses. Scored again afterwards, with each polar cell's own permittivity: 7 changes are off by 62%, 72% and 63% of their mean size; the sign is right in 8, 6 and 7 of 10.", "SrTiO₃'s permittivity between ±1 MV/cm at room temperature, from a fit that is probably extrapolated, and which of two directions in rutile a field lowers more, in r²SCAN+rVV10, PBEsol and the LDA: 1 value is off by 39%, 54% and 17%, or with signs 39%, 54% and 17% (mark 30%); the sign is right in 1, 1 and 1 of 1 (mark 100%). That misses.", "Undoped oxides' soft modes at room temperature, in r²SCAN+rVV10, PBEsol and the LDA: 11 values are off by a mean 17%, 27% and 15%, or with signs −14%, −27% and −9% (mark 15%). That misses.", "Undoped oxides' lattice constants at room temperature, in r²SCAN+rVV10, PBEsol and the LDA: 12 values are off by a mean 0.2%, 0.3% and 1.2%, or with signs −0.2%, −0.3% and −1.2% (mark 0.5%). That passes.", "Undoped oxides' optical permittivity, which for the first method is PBEsol's on its structure, in r²SCAN+rVV10, PBEsol and the LDA: 7 values are off by a mean 15%, 16% and 15%, or with signs 15%, 16% and 15% (mark 10%). That misses.", "Undoped oxides' gaps, mostly optical ones, in HSE06, the dielectric-dependent hybrid, r²SCAN+rVV10, PBEsol and the LDA: 18 values are off by a mean 8%, 6%, 29%, 42% and 40%, or with signs −2.6%, 3.0%, −29%, −42% and −40% (mark 10%); 11 changes are off by 38%, 20%, 38%, 48% and 43% of their mean size (mark 50%); the sign is right in 10, 11, 10, 9 and 10 of 11 (mark 80%). That passes.", "A ferroelectric cell's permittivity is that of one frozen domain. So a dopant or strain that makes it more polar can lower it here, and yet raise it at room temperature, by bringing the Curie point nearer. No such permittivity has a check against measurements.", "A finer k-mesh moved a soft mode's force constant by up to 0.1 eV/Å² in rutile, anatase and SrTiO₃, which is about 3% of a permittivity of 100, and 30% of one of 1,000. Equivalent axes can differ by as much. Four cases were repeated whole on finer meshes, which moved their gaps by under 1%.", "In the first 63 repeats in Quantum ESPRESSO, with other potentials, PBEsol's 1/ε differed by a median 3%. Soft crystals differed more: KTaO₃'s permittivity was about 330 here and 2,500 there, and BaO's 109 and 75.", "A doped cell is one arrangement, and not an average over them. So the arrangement, and the cell's shape, can decide the sign of a change, and of a trend with the share.", "The learned potential slightly favours polar forms. Of the first 135 cells that were searched again from another seed, two ended lower, by 1 and 4 meV per formula unit. "], "doubts": ["Some of these results are doubtful; see the notes after them."], "static_permittivity_along_a_b_c": {"r²SCAN+rVV10": [49.6, 55.4, 24.5], "PBEsol": [53.6, 60.8, 26.1], "LDA": [45.6, 49.4, 24.8]}, "mean_static_permittivity": {"r²SCAN+rVV10": 43.2, "PBEsol": 46.8, "LDA": 39.9}, "optical_permittivity_along_a_b_c": {"PBEsol on the r²SCAN+rVV10 structure": [6.39, 6.48, 5.78], "PBEsol": [6.38, 6.46, 5.77], "LDA": [6.43, 6.52, 5.8]}, "along b (the most polarisable axis in PBEsol)": {"static_permittivity's_numerical_range": {"r²SCAN+rVV10": [54.4, 56.4], "PBEsol": [59.5, 62.1], "LDA": [48.7, 50.2]}, "permittivity_between_fields_of_±1_MV_per_cm": {"r²SCAN+rVV10": 54.8, "PBEsol": 59.8, "LDA": 49.2}, "polarisation_gained_in_each_field_uC_per_cm2": {"r²SCAN+rVV10": [4.77, 4.76], "PBEsol": [5.24, 5.16], "LDA": [4.27, 4.27]}, "energy_stored_in_each_field_J_per_cm3": {"r²SCAN+rVV10": [2.38, 2.36], "PBEsol": [2.61, 2.55], "LDA": [2.13, 2.13]}}, "soft_mode_along_a_b_c_per_cm": {"r²SCAN+rVV10": [237, 260, 340], "PBEsol": [229, 248, 313], "LDA": [256, 255, 345]}, "its_share_of_the_ions'_permittivity": {"r²SCAN+rVV10": [0.15, 0.2, 0.19], "PBEsol": [0.15, 0.19, 0.12], "LDA": [0.11, 0.23, 0.25]}, "the_cell's_lowest_and_highest_optical_vibration_per_cm": {"PBEsol": [71, 919]}, "gap_eV": {"r²SCAN+rVV10": 2.54, "PBEsol": 2.15, "LDA": 2.12, "HSE06": 3.68, "dielectric-dependent hybrid": 3.6}, "dielectric-dependent_hybrid's_share_of_exact_exchange": 0.161, "space_group": {"r²SCAN+rVV10": "P1, with a polar distortion", "PBEsol": "P1, with a polar distortion", "LDA": "P1, with a polar distortion"}, "a_b_c_A": {"r²SCAN+rVV10": [3.771, 3.775, 9.503], "PBEsol": [3.766, 3.771, 9.534], "LDA": [3.736, 3.74, 9.433]}, "angles_deg": {"r²SCAN+rVV10": [89.7, 90.0, 90.0], "PBEsol": [89.7, 90.0, 90.0], "LDA": [89.7, 90.0, 90.0]}, "volume_per_formula_unit_A3": {"r²SCAN+rVV10": 33.82, "PBEsol": 33.84, "LDA": 32.95}, "mean_polar_shift_of_Ti_along_a_b_c_A": {"r²SCAN+rVV10": [0.002, 0.01, -0.01], "PBEsol": [0.002, 0.01, -0.01], "LDA": [0.004, 0.009, -0.009]}, "polarisation_of_the_ions'_shifts_by_formal_charges_uC_per_cm2": {"r²SCAN+rVV10": 4.7, "PBEsol": 4.5, "LDA": 4.0}, "what_explains_them_in_r²SCAN+rVV10": {"by_element": {"Be": {"mean_bond_A": 1.569, "shortest_bond_A": 1.552, "coordination": 3.0, "largest_shift_A": 0.74, "mean_PBEsol_born_charge_along_a_b_c_e": [2.5, 2.13, 2.54]}, "Ti": {"mean_bond_A": 1.941, "shortest_bond_A": 1.802, "coordination": 5.9, "largest_shift_A": 0.14, "mean_PBEsol_born_charge_along_a_b_c_e": [6.32, 6.45, 5.47]}, "O": {"largest_shift_A": 0.17, "mean_PBEsol_born_charge_along_a_b_c_e": [-3.15, -3.2, -2.7]}, "F": {"largest_shift_A": 0.07, "mean_PBEsol_born_charge_along_a_b_c_e": [-1.45, -1.42, -1.84]}}, "framework's_bonds": {"ideal": 96, "lost": 3, "new": 0}, "valence_edge": {"over_the_mean_potential_at_the_oxygen_cores_eV": 122.35, "elements'_shares": {"O": 0.96}}, "conduction_edge": {"over_the_mean_potential_at_the_oxygen_cores_eV": 124.89, "elements'_shares": {"Ti": 0.97}}}, "changes": {"from": "anatase TiO₂, stress-free", "1000 over the mean static permittivity": {"r²SCAN+rVV10": 2.2, "PBEsol": 2.1, "LDA": 2.6, "methods_agree_on_the_sign": "yes"}, "the permittivity between fields of ±1 MV/cm along the most polarisable axis": {"r²SCAN+rVV10": -2.5, "PBEsol": -2.8, "LDA": -3.9, "methods_agree_on_the_sign": "yes"}, "the gap, in eV": {"r²SCAN+rVV10": -0.01, "PBEsol": 0.01, "LDA": 0.01, "HSE06": -0.01, "dielectric-dependent hybrid": 0.1, "methods_agree_on_the_sign": "too close to tell"}}, "r²SCAN+rVV10_structure": {"cell_A": [[7.541, 0.0, 0.003], [0.0, 7.551, 0.018], [0.004, 0.022, 9.503]], "fractional_positions": {"Be": "0.9544 0.9346 0.9581", "Ti": "0.2508 0.2531 0.5002; 0.0007 0.2417 0.2513; 0.2422 0.9993 0.7474; 0.0010 0.5187 0.0049; 0.2503 0.7483 0.5003; 0.0012 0.7639 0.2484; 0.2497 0.4993 0.7527; 0.5186 0.0010 0.0007; 0.7505 0.2539 0.4988; 0.5003 0.2500 0.2496; 0.7472 0.0029 0.7462; 0.5008 0.5012 0.0008; 0.7512 0.7496 0.4991; 0.5003 0.7505 0.2503; 0.7521 0.5018 0.7516", "O": "0.9962 0.0053 0.2267; 0.2436 0.2493 0.7099; 0.0008 0.2557 0.4569; 0.2431 0.0005 0.5459; 0.2516 0.2519 0.2922; 0.0023 0.9815 0.7996; 0.0036 0.5034 0.2016; 0.2596 0.7490 0.7097; 0.0006 0.7471 0.4597; 0.2498 0.4992 0.9594; 0.2539 0.5000 0.5423; 0.0018 0.7613 0.0380; 0.2507 0.7524 0.2928; 0.0007 0.5078 0.7906; 0.5056 0.0007 0.2089; 0.7584 0.2501 0.7088; 0.4999 0.2455 0.4602; 0.7549 0.9937 0.9595; 0.7541 0.0016 0.5417; 0.5032 0.2505 0.0424; 0.7496 0.2587 0.2922; 0.4995 0.0056 0.7949; 0.4981 0.5009 0.2086; 0.7437 0.7501 0.7079; 0.5000 0.7553 0.4583; 0.7518 0.5036 0.9598; 0.7461 0.5006 0.5423; 0.4971 0.7516 0.0411; 0.7504 0.7464 0.2919; 0.5012 0.4930 0.7936", "F": "0.2568 0.0045 0.9635; 0.9998 0.2534 0.0387"}}, "notes_on_the_results": {"doubts": ["In r²SCAN+rVV10, PBEsol and the LDA the cell is polar, so its permittivity may be a frozen ferroelectric's, and far from that at room temperature."]}, "run_times": ["a search with the learned potential PET-MAD (48 atoms): 273 s on 16 vCPUs (Intel Xeon).", "a search with the learned potential PET-MAD (48 atoms): 347 s on 32 vCPUs (Intel Xeon).", "PBEsol relaxation in VASP, 6 runs (48 atoms): 231 to 436 s each on 32 vCPUs (AMD EPYC, Intel Xeon).", "PBEsol forces on displaced atoms in VASP, 11 runs (48 atoms): 1,708 to 2,658 s each on 32 vCPUs (AMD EPYC).", "r²SCAN+rVV10 relaxation in VASP, 2 runs (48 atoms): 679 to 1,816 s each on 32 vCPUs (AMD EPYC).", "PBEsol permittivity and Born charges by perturbation theory in VASP, 2 runs (48 atoms): 1,471 to 2,627 s each on 32 vCPUs (AMD EPYC, Intel Xeon).", "r²SCAN+rVV10 forces on displaced atoms in VASP, 8 runs (48 atoms): 715 to 2,021 s each on 32 vCPUs (AMD EPYC, Intel Xeon).", "r²SCAN+rVV10 relaxation under constant forces in VASP, 2 runs (48 atoms): 1,272 to 1,505 s each on 32 vCPUs (AMD EPYC).", "r²SCAN+rVV10 levels on a fine mesh in VASP (48 atoms): 905 s on 32 vCPUs (Intel Xeon).", "PBEsol relaxation under constant forces in VASP, 2 runs (48 atoms): 298 to 344 s each on 32 vCPUs (AMD EPYC).", "PBEsol levels on a fine mesh in VASP, 2 runs (48 atoms): 1,061 to 1,212 s each on 32 vCPUs (AMD EPYC).", "LDA relaxation in VASP (48 atoms): 496 s on 32 vCPUs (AMD EPYC).", "LDA forces on displaced atoms in VASP, 6 runs (48 atoms): 218 to 1,575 s each on 32 vCPUs (AMD EPYC).", "LDA permittivity and Born charges by perturbation theory in VASP (48 atoms): 1,927 s on 32 vCPUs (Intel Xeon).", "LDA relaxation under constant forces in VASP, 2 runs (48 atoms): 200 to 263 s each on 32 vCPUs (AMD EPYC, Intel Xeon).", "LDA levels on a fine mesh in VASP (48 atoms): 978 s on 32 vCPUs (AMD EPYC).", "HSE06 single point in VASP (48 atoms): 1,202 s on 32 vCPUs (Intel Xeon).", "dielectric-dependent hybrid single point in VASP (48 atoms): 1,363 s on 32 vCPUs (AMD EPYC)."]}